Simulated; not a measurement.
{"series": "H₂ splitting across the bonds of porous organosilicate glass (SiCOH) with two methyl groups to three Si", "what_changes": "the bond", "about": "These values are gathered from the members' own records, and the series may have further members that aren't given here. A pair of members is compared in the methods that have both. The methods disagree on it if two put it in opposite orders, each by more than any stated margin, and it's otherwise too close to tell if one is within that margin. Signs are counted likewise. A percentage is null where the mean size is within the margin. Agreement between methods doesn't show that they're right.", "quantities": [{"quantity": "the lowest top over the free gas, in eV", "methods_and_checks": ["Plane-wave PAW DFT in VASP 6.6.1, at Γ, in periodic amorphous cells with no surface, which a learned potential quenched or annealed and DFT relaxed. The learned potential PET-MAD searched the bonds, and r²SCAN+rVV10 repeated a few. The other methods are single points at its structures. A molecule H–Y splits across a bond M–X, to give M–Y and X–H. It reacts, with no second one to help it, and energies have no zero-point term. A top is a path's highest saddle, and its barrier counts from the lowest minimum found before it, inside the film. A lowest value is among the few bonds that DFT repeated, and a typical one is a mean over about three near the potential's median. Energies over the free gas include the strain of making room in a cell of fixed volume, which a surface would spare, and which can outweigh the bonds' own energies in a dense film or for a large molecule. At a metal, Y usually ends among several cations, of which M is only one and needn't be the nearest, so a film's different bonds can give much the same products. In a silicate X may have no second Si, so that the reaction there cuts no bridge between two Si. These reactions missed our thin check against measurements: the lowest energies of reaction were about 1.1 eV (530%) too low, the measured ones lay between our lowest and typical ones, and one of three orders was wrong. In small molecules all four functionals put such tops about 0.2 eV (15%) under CCSD(T)'s, so their agreement doesn't bound the error. A typical value is also unsure by about 0.2 eV (11 to 27%), from the choice of bonds. In films with a metal, a harder search moved values by up to 0.4 eV (about half their size), and a large molecule's typical ones by far more."], "members": [{"member": "Si–CH₃", "r²SCAN+rVV10": 2.9, "r²SCAN": 2.96, "rev-vdW-DF2": 2.87, "PBE0-D3(BJ)": 2.92}, {"member": "Si–O", "r²SCAN+rVV10": 2.49, "r²SCAN": 2.57, "rev-vdW-DF2": 2.43, "PBE0-D3(BJ)": 2.45}], "agreement": {"margin": 0.1, "all methods": {"on_each_member's_sign": {"agree": 2, "disagree": 0}, "on_each_pair's_order": {"agree": 1, "disagree": 0}}, "r²SCAN against r²SCAN+rVV10": {"on_each_member's_sign": {"agree": 2, "disagree": 0}, "on_each_pair's_order": {"agree": 1, "disagree": 0}, "mean_difference": 0.07, "mean_absolute_difference_as_percent_of_the_mean_size": 2.6, "mean_absolute_difference_in_changes_between_members_as_percent_of_their_mean_size": 4.9}, "rev-vdW-DF2 against r²SCAN+rVV10": {"on_each_member's_sign": {"agree": 2, "disagree": 0}, "on_each_pair's_order": {"agree": 1, "disagree": 0}, "mean_difference": -0.045, "mean_absolute_difference_as_percent_of_the_mean_size": 1.7, "mean_absolute_difference_in_changes_between_members_as_percent_of_their_mean_size": 7.3}, "PBE0-D3(BJ) against r²SCAN+rVV10": {"on_each_member's_sign": {"agree": 2, "disagree": 0}, "on_each_pair's_order": {"agree": 1, "disagree": 0}, "mean_difference": -0.01, "mean_absolute_difference_as_percent_of_the_mean_size": 1.1, "mean_absolute_difference_in_changes_between_members_as_percent_of_their_mean_size": 14.6}}}, {"quantity": "the barrier at the bond with the lowest top, in eV", "methods_and_checks": ["Plane-wave PAW DFT in VASP 6.6.1, at Γ, in periodic amorphous cells with no surface, which a learned potential quenched or annealed and DFT relaxed. The learned potential PET-MAD searched the bonds, and r²SCAN+rVV10 repeated a few. The other methods are single points at its structures. A molecule H–Y splits across a bond M–X, to give M–Y and X–H. It reacts, with no second one to help it, and energies have no zero-point term. A top is a path's highest saddle, and its barrier counts from the lowest minimum found before it, inside the film. A lowest value is among the few bonds that DFT repeated, and a typical one is a mean over about three near the potential's median. Energies over the free gas include the strain of making room in a cell of fixed volume, which a surface would spare, and which can outweigh the bonds' own energies in a dense film or for a large molecule. At a metal, Y usually ends among several cations, of which M is only one and needn't be the nearest, so a film's different bonds can give much the same products. In a silicate X may have no second Si, so that the reaction there cuts no bridge between two Si. These reactions missed our thin check against measurements: the lowest energies of reaction were about 1.1 eV (530%) too low, the measured ones lay between our lowest and typical ones, and one of three orders was wrong. In small molecules all four functionals put such tops about 0.2 eV (15%) under CCSD(T)'s, so their agreement doesn't bound the error. A typical value is also unsure by about 0.2 eV (11 to 27%), from the choice of bonds. In films with a metal, a harder search moved values by up to 0.4 eV (about half their size), and a large molecule's typical ones by far more."], "members": [{"member": "Si–CH₃", "r²SCAN+rVV10": 2.96, "r²SCAN": 2.97, "rev-vdW-DF2": 2.95, "PBE0-D3(BJ)": 3.01}, {"member": "Si–O", "r²SCAN+rVV10": 2.42, "r²SCAN": 2.44, "rev-vdW-DF2": 2.33, "PBE0-D3(BJ)": 2.4}], "agreement": {"margin": 0.1, "all methods": {"on_each_member's_sign": {"agree": 2, "disagree": 0}, "on_each_pair's_order": {"agree": 1, "disagree": 0}}, "r²SCAN against r²SCAN+rVV10": {"on_each_member's_sign": {"agree": 2, "disagree": 0}, "on_each_pair's_order": {"agree": 1, "disagree": 0}, "mean_difference": 0.015, "mean_absolute_difference_as_percent_of_the_mean_size": 0.6, "mean_absolute_difference_in_changes_between_members_as_percent_of_their_mean_size": 1.9}, "rev-vdW-DF2 against r²SCAN+rVV10": {"on_each_member's_sign": {"agree": 2, "disagree": 0}, "on_each_pair's_order": {"agree": 1, "disagree": 0}, "mean_difference": -0.05, "mean_absolute_difference_as_percent_of_the_mean_size": 1.9, "mean_absolute_difference_in_changes_between_members_as_percent_of_their_mean_size": 14.8}, "PBE0-D3(BJ) against r²SCAN+rVV10": {"on_each_member's_sign": {"agree": 2, "disagree": 0}, "on_each_pair's_order": {"agree": 1, "disagree": 0}, "mean_difference": 0.015, "mean_absolute_difference_as_percent_of_the_mean_size": 1.3, "mean_absolute_difference_in_changes_between_members_as_percent_of_their_mean_size": 13.0}}}, {"quantity": "the lowest energy of reaction, in eV", "methods_and_checks": ["Plane-wave PAW DFT in VASP 6.6.1, at Γ, in periodic amorphous cells with no surface, which a learned potential quenched or annealed and DFT relaxed. The learned potential PET-MAD searched the bonds, and r²SCAN+rVV10 repeated a few. The other methods are single points at its structures. A molecule H–Y splits across a bond M–X, to give M–Y and X–H. It reacts, with no second one to help it, and energies have no zero-point term. A top is a path's highest saddle, and its barrier counts from the lowest minimum found before it, inside the film. A lowest value is among the few bonds that DFT repeated, and a typical one is a mean over about three near the potential's median. Energies over the free gas include the strain of making room in a cell of fixed volume, which a surface would spare, and which can outweigh the bonds' own energies in a dense film or for a large molecule. At a metal, Y usually ends among several cations, of which M is only one and needn't be the nearest, so a film's different bonds can give much the same products. In a silicate X may have no second Si, so that the reaction there cuts no bridge between two Si. These reactions missed our thin check against measurements: the lowest energies of reaction were about 1.1 eV (530%) too low, the measured ones lay between our lowest and typical ones, and one of three orders was wrong. In small molecules all four functionals put such tops about 0.2 eV (15%) under CCSD(T)'s, so their agreement doesn't bound the error. A typical value is also unsure by about 0.2 eV (11 to 27%), from the choice of bonds. In films with a metal, a harder search moved values by up to 0.4 eV (about half their size), and a large molecule's typical ones by far more."], "members": [{"member": "Si–CH₃", "r²SCAN+rVV10": -0.07, "r²SCAN": -0.23, "rev-vdW-DF2": -0.11, "PBE0-D3(BJ)": -0.12}, {"member": "Si–O", "r²SCAN+rVV10": 0.95, "r²SCAN": 0.94, "rev-vdW-DF2": 0.9, "PBE0-D3(BJ)": 0.87}], "agreement": {"margin": 0.1, "all methods": {"on_each_member's_sign": {"agree": 1, "disagree": 0, "too_close_to_tell": 1}, "on_each_pair's_order": {"agree": 1, "disagree": 0}}, "r²SCAN against r²SCAN+rVV10": {"on_each_member's_sign": {"agree": 1, "disagree": 0, "too_close_to_tell": 1}, "on_each_pair's_order": {"agree": 1, "disagree": 0}, "mean_difference": -0.085, "mean_absolute_difference_as_percent_of_the_mean_size": 16.7, "mean_absolute_difference_in_changes_between_members_as_percent_of_their_mean_size": 14.7}, "rev-vdW-DF2 against r²SCAN+rVV10": {"on_each_member's_sign": {"agree": 1, "disagree": 0, "too_close_to_tell": 1}, "on_each_pair's_order": {"agree": 1, "disagree": 0}, "mean_difference": -0.045, "mean_absolute_difference_as_percent_of_the_mean_size": 8.8, "mean_absolute_difference_in_changes_between_members_as_percent_of_their_mean_size": 1.0}, "PBE0-D3(BJ) against r²SCAN+rVV10": {"on_each_member's_sign": {"agree": 1, "disagree": 0, "too_close_to_tell": 1}, "on_each_pair's_order": {"agree": 1, "disagree": 0}, "mean_difference": -0.065, "mean_absolute_difference_as_percent_of_the_mean_size": 12.7, "mean_absolute_difference_in_changes_between_members_as_percent_of_their_mean_size": 2.9}}}, {"quantity": "a typical top over the free gas, in eV", "methods_and_checks": ["Plane-wave PAW DFT in VASP 6.6.1, at Γ, in periodic amorphous cells with no surface, which a learned potential quenched or annealed and DFT relaxed. The learned potential PET-MAD searched the bonds, and r²SCAN+rVV10 repeated a few. The other methods are single points at its structures. A molecule H–Y splits across a bond M–X, to give M–Y and X–H. It reacts, with no second one to help it, and energies have no zero-point term. A top is a path's highest saddle, and its barrier counts from the lowest minimum found before it, inside the film. A lowest value is among the few bonds that DFT repeated, and a typical one is a mean over about three near the potential's median. Energies over the free gas include the strain of making room in a cell of fixed volume, which a surface would spare, and which can outweigh the bonds' own energies in a dense film or for a large molecule. At a metal, Y usually ends among several cations, of which M is only one and needn't be the nearest, so a film's different bonds can give much the same products. In a silicate X may have no second Si, so that the reaction there cuts no bridge between two Si. These reactions missed our thin check against measurements: the lowest energies of reaction were about 1.1 eV (530%) too low, the measured ones lay between our lowest and typical ones, and one of three orders was wrong. In small molecules all four functionals put such tops about 0.2 eV (15%) under CCSD(T)'s, so their agreement doesn't bound the error. A typical value is also unsure by about 0.2 eV (11 to 27%), from the choice of bonds. In films with a metal, a harder search moved values by up to 0.4 eV (about half their size), and a large molecule's typical ones by far more."], "members": [{"member": "Si–CH₃", "note": "It's over 3 bonds.", "r²SCAN+rVV10": 2.96, "r²SCAN": 3.03, "rev-vdW-DF2": 2.95, "PBE0-D3(BJ)": 2.99}, {"member": "Si–O", "note": "It's over 3 bonds.", "r²SCAN+rVV10": 2.71, "r²SCAN": 2.8, "rev-vdW-DF2": 2.63, "PBE0-D3(BJ)": 2.68}], "agreement": {"margin": 0.1, "all methods": {"on_each_member's_sign": {"agree": 2, "disagree": 0}, "on_each_pair's_order": {"agree": 1, "disagree": 0}}, "r²SCAN against r²SCAN+rVV10": {"on_each_member's_sign": {"agree": 2, "disagree": 0}, "on_each_pair's_order": {"agree": 1, "disagree": 0}, "mean_difference": 0.08, "mean_absolute_difference_as_percent_of_the_mean_size": 2.8, "mean_absolute_difference_in_changes_between_members_as_percent_of_their_mean_size": 8.0}, "rev-vdW-DF2 against r²SCAN+rVV10": {"on_each_member's_sign": {"agree": 2, "disagree": 0}, "on_each_pair's_order": {"agree": 1, "disagree": 0}, "mean_difference": -0.045, "mean_absolute_difference_as_percent_of_the_mean_size": 1.6, "mean_absolute_difference_in_changes_between_members_as_percent_of_their_mean_size": 28.0}, "PBE0-D3(BJ) against r²SCAN+rVV10": {"on_each_member's_sign": {"agree": 2, "disagree": 0}, "on_each_pair's_order": {"agree": 1, "disagree": 0}, "mean_difference": 0.0, "mean_absolute_difference_as_percent_of_the_mean_size": 1.1, "mean_absolute_difference_in_changes_between_members_as_percent_of_their_mean_size": 24.0}}}, {"quantity": "a typical barrier, in eV", "methods_and_checks": ["Plane-wave PAW DFT in VASP 6.6.1, at Γ, in periodic amorphous cells with no surface, which a learned potential quenched or annealed and DFT relaxed. The learned potential PET-MAD searched the bonds, and r²SCAN+rVV10 repeated a few. The other methods are single points at its structures. A molecule H–Y splits across a bond M–X, to give M–Y and X–H. It reacts, with no second one to help it, and energies have no zero-point term. A top is a path's highest saddle, and its barrier counts from the lowest minimum found before it, inside the film. A lowest value is among the few bonds that DFT repeated, and a typical one is a mean over about three near the potential's median. Energies over the free gas include the strain of making room in a cell of fixed volume, which a surface would spare, and which can outweigh the bonds' own energies in a dense film or for a large molecule. At a metal, Y usually ends among several cations, of which M is only one and needn't be the nearest, so a film's different bonds can give much the same products. In a silicate X may have no second Si, so that the reaction there cuts no bridge between two Si. These reactions missed our thin check against measurements: the lowest energies of reaction were about 1.1 eV (530%) too low, the measured ones lay between our lowest and typical ones, and one of three orders was wrong. In small molecules all four functionals put such tops about 0.2 eV (15%) under CCSD(T)'s, so their agreement doesn't bound the error. A typical value is also unsure by about 0.2 eV (11 to 27%), from the choice of bonds. In films with a metal, a harder search moved values by up to 0.4 eV (about half their size), and a large molecule's typical ones by far more."], "members": [{"member": "Si–CH₃", "note": "It's over 3 bonds.", "r²SCAN+rVV10": 3.03, "r²SCAN": 3.04, "rev-vdW-DF2": 3.03, "PBE0-D3(BJ)": 3.08}, {"member": "Si–O", "note": "It's over 3 bonds.", "r²SCAN+rVV10": 2.78, "r²SCAN": 2.82, "rev-vdW-DF2": 2.72, "PBE0-D3(BJ)": 2.78}], "agreement": {"margin": 0.1, "all methods": {"on_each_member's_sign": {"agree": 2, "disagree": 0}, "on_each_pair's_order": {"agree": 1, "disagree": 0}}, "r²SCAN against r²SCAN+rVV10": {"on_each_member's_sign": {"agree": 2, "disagree": 0}, "on_each_pair's_order": {"agree": 1, "disagree": 0}, "mean_difference": 0.025, "mean_absolute_difference_as_percent_of_the_mean_size": 0.9, "mean_absolute_difference_in_changes_between_members_as_percent_of_their_mean_size": 12.0}, "rev-vdW-DF2 against r²SCAN+rVV10": {"on_each_member's_sign": {"agree": 2, "disagree": 0}, "on_each_pair's_order": {"agree": 1, "disagree": 0}, "mean_difference": -0.03, "mean_absolute_difference_as_percent_of_the_mean_size": 1.0, "mean_absolute_difference_in_changes_between_members_as_percent_of_their_mean_size": 24.0}, "PBE0-D3(BJ) against r²SCAN+rVV10": {"on_each_member's_sign": {"agree": 2, "disagree": 0}, "on_each_pair's_order": {"agree": 1, "disagree": 0}, "mean_difference": 0.025, "mean_absolute_difference_as_percent_of_the_mean_size": 0.9, "mean_absolute_difference_in_changes_between_members_as_percent_of_their_mean_size": 20.0}}}, {"quantity": "a typical energy of reaction, in eV", "methods_and_checks": ["Plane-wave PAW DFT in VASP 6.6.1, at Γ, in periodic amorphous cells with no surface, which a learned potential quenched or annealed and DFT relaxed. The learned potential PET-MAD searched the bonds, and r²SCAN+rVV10 repeated a few. The other methods are single points at its structures. A molecule H–Y splits across a bond M–X, to give M–Y and X–H. It reacts, with no second one to help it, and energies have no zero-point term. A top is a path's highest saddle, and its barrier counts from the lowest minimum found before it, inside the film. A lowest value is among the few bonds that DFT repeated, and a typical one is a mean over about three near the potential's median. Energies over the free gas include the strain of making room in a cell of fixed volume, which a surface would spare, and which can outweigh the bonds' own energies in a dense film or for a large molecule. At a metal, Y usually ends among several cations, of which M is only one and needn't be the nearest, so a film's different bonds can give much the same products. In a silicate X may have no second Si, so that the reaction there cuts no bridge between two Si. These reactions missed our thin check against measurements: the lowest energies of reaction were about 1.1 eV (530%) too low, the measured ones lay between our lowest and typical ones, and one of three orders was wrong. In small molecules all four functionals put such tops about 0.2 eV (15%) under CCSD(T)'s, so their agreement doesn't bound the error. A typical value is also unsure by about 0.2 eV (11 to 27%), from the choice of bonds. In films with a metal, a harder search moved values by up to 0.4 eV (about half their size), and a large molecule's typical ones by far more."], "members": [{"member": "Si–CH₃", "note": "It's over 3 bonds.", "r²SCAN+rVV10": -0.02, "r²SCAN": -0.13, "rev-vdW-DF2": 0.0, "PBE0-D3(BJ)": -0.04}, {"member": "Si–O", "note": "It's over 3 bonds.", "r²SCAN+rVV10": 1.26, "r²SCAN": 1.31, "rev-vdW-DF2": 1.22, "PBE0-D3(BJ)": 1.17}], "agreement": {"margin": 0.1, "all methods": {"on_each_member's_sign": {"agree": 1, "disagree": 0, "too_close_to_tell": 1}, "on_each_pair's_order": {"agree": 1, "disagree": 0}}, "r²SCAN against r²SCAN+rVV10": {"on_each_member's_sign": {"agree": 1, "disagree": 0, "too_close_to_tell": 1}, "on_each_pair's_order": {"agree": 1, "disagree": 0}, "mean_difference": -0.03, "mean_absolute_difference_as_percent_of_the_mean_size": 12.5, "mean_absolute_difference_in_changes_between_members_as_percent_of_their_mean_size": 12.5}, "rev-vdW-DF2 against r²SCAN+rVV10": {"on_each_member's_sign": {"agree": 1, "disagree": 0, "too_close_to_tell": 1}, "on_each_pair's_order": {"agree": 1, "disagree": 0}, "mean_difference": -0.01, "mean_absolute_difference_as_percent_of_the_mean_size": 4.7, "mean_absolute_difference_in_changes_between_members_as_percent_of_their_mean_size": 4.7}, "PBE0-D3(BJ) against r²SCAN+rVV10": {"on_each_member's_sign": {"agree": 1, "disagree": 0, "too_close_to_tell": 1}, "on_each_pair's_order": {"agree": 1, "disagree": 0}, "mean_difference": -0.055, "mean_absolute_difference_as_percent_of_the_mean_size": 8.6, "mean_absolute_difference_in_changes_between_members_as_percent_of_their_mean_size": 5.5}}}]}